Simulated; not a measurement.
{"formula": "AuGaTe2", "space_group": "P1", "property": "orbital make-up of the electronic states", "method": {"name": "r²SCAN+rVV10, with Löwdin's projections of the states", "program": "our DFT code", "known_error": "In our tests on 61 crystals, our DFT code and VASP agreed within 0.05 eV on a centre and 1 point on a share nine times in ten, but another choice of orbitals often changes a share by 10 to 60% of itself, and typically moves a centre by 0.1 eV, or by 0.3 for an early metal's d and 0.7 for a metal's p."}, "notes": ["Our DFT code projects the states on free atoms' orbitals, made orthogonal by Löwdin's method, and our own script averages over energy, so counts and shares are approximate.", "A shell's centre is the mean energy of the middle 80% of its filled states, over all its element's atoms, and its marks are the means around their 10% and 90% points. Its count includes its share of the bonds, so a formally empty shell has one too.", "Energies are from the valence-band top, and states are counted down to −12 eV, or −17 for Ga 4s, Ga 4p, Te 5s and Te 5p. A shell may have gaps between its marks, so its centre is a mean and needn't be a level. Weight in a distant band can pull a mark far out, and the centre too.", "The shares of the highest filled and the lowest empty state are means over any states that are degenerate with them. Those within 0.3 eV can differ, since a flatter band nearby can outweigh that state.", "The rest of the states lies in shells that aren't named, such as most elements' outer s, or in no orbital, as between the atoms. Most metals' empty p shells aren't projected on, so their neighbours' counts and shares take in part of that weight.", "These states are calculated without spin–orbit coupling, which would split Au 5d and Te 5p.", "The remaining notes are on the crystal's structure and ground state.", "Without spin–orbit coupling, a narrow gap in r²SCAN+rVV10 of a compound of Sb, Te, Hg or Tl can be too wide as well as too narrow."], "caution": "The crystal's structure or ground state is in some doubt; see the notes after the results.", "structure": {"cell": {"a": 4.31, "b": 4.782, "c": 5.886, "alpha": 90.92, "beta": 91.19, "gamma": 85.56}, "sites": [["Au", "1a", 0, 0, 0], ["Ga", "1a", 0.3808, 0.5982, 0.1069], ["Te", "1a", 0.4563, 0.2251, 0.7877], ["Te", "1a", 0.8656, 0.6863, 0.3591]], "relaxed_in": "r²SCAN+rVV10", "starting_structure": "a calculated one from the Alexandria database"}, "values": {"filled_shells": {"Au 5d": {"electrons_per_atom": 9.6, "centre_eV": -4.25, "lower_mark_eV": -5.5, "upper_mark_eV": -2.6}, "Ga 4s": {"electrons_per_atom": 1.2, "centre_eV": -6.94, "lower_mark_eV": -11.9, "upper_mark_eV": -2.9}, "Ga 4p": {"electrons_per_atom": 1.9, "centre_eV": null, "lower_mark_eV": null, "upper_mark_eV": -1.3}, "Te 5s": {"electrons_per_atom": 1.8, "centre_eV": -11.06, "lower_mark_eV": -12.1, "upper_mark_eV": -5.5}, "Te 5p": {"electrons_per_atom": 4.3, "centre_eV": -2.63, "lower_mark_eV": -5.7, "upper_mark_eV": -0.7}}, "shares_within_0.3_eV_of_the_valence_band_top_percent": {"Te 5p": 78, "Au 5d": 9, "Ga 4p": 5, "Ga 4s": 3, "Te 5s": 2, "the rest": 4}, "shares_within_0.3_eV_of_the_conduction_band_bottom_percent": {"Te 5p": 49, "Ga 4s": 20, "Ga 4p": 11, "Au 5d": 6, "Te 5s": 2, "the rest": 12}, "shares_of_the_highest_filled_state_percent": {"Te 5p": 81, "Au 5d": 8, "Ga 4p": 5, "Ga 4s": 2, "Te 5s": 1, "the rest": 3}, "shares_of_the_lowest_empty_state_percent": {"Te 5p": 50, "Ga 4s": 20, "Ga 4p": 9, "Au 5d": 7, "Te 5s": 3, "the rest": 12}}, "ground_state": {"method": "r²SCAN+rVV10", "program": "our DFT code", "energy_above_hull_meV_per_atom": 86, "magnetic_order": "none"}, "notes_on_the_results": {"notes": ["Part of Ga 4p lies far down, among the s bands, which pull its lower mark down to −11.5 eV, and can pull its centre too, which comes out at −4.69 eV, so neither is given as a value.", "The remaining notes are on the crystal's structure and ground state.", "Another structure of this formula, one built by analogy with a form of AuAlTe₂, in space group Ibam, lies 83 meV per atom below the crystal."]}, "run_times": {"this_property": ["Our DFT code, r²SCAN+rVV10 single point with density of states (4 atoms, 210 k-points, 1,560-point k-mesh for the density of states): 59 s on 16 vCPUs (Intel Xeon)."]}}